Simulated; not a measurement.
{"formula": "LaRh2Pt", "space_group": "R-3m", "property": "plasma frequency and Fermi velocity", "method": {"name": "r²SCAN", "program": "The DFT code and BoltzTraP2 26.3.1", "known_error": "In our tests on 28 metals, its plasma frequencies missed the measured ones by 13% in the median and were mostly too high, most of all in the magnets Fe and FeSn, at 1.7 and 2.6 times the measured."}, "notes": ["BoltzTraP2 interpolated the bands from 98 irreducible k-points. The sums over the Fermi surface are at 300 K, without spin–orbit coupling. The plasma frequency is Drude's, unscreened. All electrons are taken to have one mean free path λ, which isn't calculated. Correlations that make electrons heavier are left out."], "structure": {"cell": {"a": 5.373, "c": 26.576}, "sites": [["La", "3a", 0, 0, 0], ["La", "6c", 0, 0, 0.1375], ["Rh", "18h", 0.1659, 0.8341, 0.2513], ["Pt", "3b", 0, 0, 0.5], ["Pt", "6c", 0, 0, 0.3327]], "relaxed_in": "r²SCAN", "starting_structure": "a calculated one from the Open Quantum Materials Database"}, "values": {"plasma_frequency_eV": 3.02, "rms_fermi_velocity_1e5_m_per_s": 3.71, "resistivity_times_mean_free_path_1e-16_ohm_m2": 20.9, "lowest_plasma_frequency_eV": 2.71, "highest_plasma_frequency_eV": 3.16, "resistivity_times_mean_free_path_along_best_axis_1e-16_ohm_m2": 19.8, "resistivity_times_mean_free_path_along_worst_axis_1e-16_ohm_m2": 23.5}, "ground_state": {"method": "r²SCAN", "program": "dft", "energy_above_hull_meV_per_atom": 0, "magnetic_order": "none"}, "notes_on_the_results": {"notes": ["The plasma frequency is 3.16 eV in the ab plane and 2.71 along c, with a root mean square of 3.02. On their own k-mesh, these sums have 0.47 states per eV and atom at the Fermi level.", "The resistivity times λ is 19.8 × 10⁻¹⁶ Ω m² in the ab plane and 23.5 along c, with a harmonic mean of 20.9."]}, "run_times": {"this_property": ["r²SCAN single point with band energies (12 atoms, 242 k-points, bands at 48 k-points): 30 s on 4 vCPUs (AMD EPYC).", "r²SCAN single point with band energies, 2 runs (12 atoms, 242 k-points): 13 s (bands at 98 k-points) and 28 s (bands at 320 k-points) on 16 vCPUs (AMD EPYC).", "BoltzTraP2, band interpolation and Boltzmann transport, 2 runs (12 atoms, 9 bands): 2 s (48 irreducible k-points) and 3 s (98 irreducible k-points) on 4 vCPUs (AMD EPYC).", "Together these used 13 vCPU-minutes."]}}